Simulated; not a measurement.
{"formula": "CaIrSn", "space_group": "Pnma", "property": "orbital make-up of the electronic states", "method": {"name": "r²SCAN, with Löwdin's projections of the states", "program": "our DFT code", "known_error": "In our tests on 61 crystals, our DFT code and VASP agreed within 0.05 eV on a centre and 1 point on a share nine times in ten, but another choice of orbitals often changes a share by 10 to 60% of itself, and typically moves a centre by 0.1 eV, or by 0.3 for an early metal's d and 0.7 for a metal's p."}, "notes": ["Our DFT code projects the states on free atoms' orbitals, made orthogonal by Löwdin's method, and our own script averages over energy, so counts and shares are approximate.", "A shell's centre is the mean energy of the middle 80% of its filled states, over all its element's atoms, and its marks are the means around their 10% and 90% points. Its count includes its share of the bonds, so a formally empty shell has one too.", "Energies are from the Fermi level, and states are counted down to −12 eV, or −17 for Sn 5s and Sn 5p. A shell may have gaps between its marks, so its centre is a mean and needn't be a level. Weight in a distant band can pull a mark far out, and the centre too.", "Densities of states are of both spins, and are converged to about 5%, except beside narrow peaks and in dips. Those at the Fermi level are averaged over about 0.1 eV, so beside a steep edge they take in its tail.", "The rest of the states lies in shells that aren't named, such as most elements' outer s, or in no orbital, as between the atoms. Most metals' empty p shells aren't projected on, so their neighbours' counts and shares take in part of that weight.", "The empty d shell of Ca is projected on for the shares, and not for the counts.", "The d shell of Ca is wide enough to take in part of the neighbours' states, so its weight at the Fermi level can be too high.", "These states are calculated without spin–orbit coupling, which would split Ir 5d and Sn 5p."], "structure": {"cell": {"a": 7.299, "b": 4.503, "c": 7.937}, "sites": [["Ca", "4c", 0.0198, 0.25, 0.1807], ["Ir", "4c", 0.288, 0.25, 0.8905], ["Sn", "4c", 0.1607, 0.25, 0.5735]], "relaxed_in": "r²SCAN", "starting_structure": "a calculated one from the Open Quantum Materials Database"}, "values": {"filled_shells": {"Ir 5d": {"electrons_per_atom": 8.4, "centre_eV": -2.23, "lower_mark_eV": -3.8, "upper_mark_eV": -1.1}, "Sn 5s": {"electrons_per_atom": 1.5, "centre_eV": -7.86, "lower_mark_eV": -9.4, "upper_mark_eV": -3.4}, "Sn 5p": {"electrons_per_atom": 3.0, "centre_eV": -3.2, "lower_mark_eV": -5.2, "upper_mark_eV": -0.5}}, "states_at_the_fermi_level_per_eV_per_atom": 0.52, "mean_states_per_eV_per_atom_in_ranges_from_the_fermi_level": {"−1.5 to 0 eV": 0.57, "−0.3 to 0 eV": 0.59, "0 to 0.3 eV": 0.54, "0 to 1.5 eV": 0.47}, "shares_at_the_fermi_level_percent": {"Ir 5d": 35, "Sn 5p": 34, "Ca 3d": 18, "Sn 5s": 3, "the rest": 11}, "states_at_the_fermi_level_per_eV_per_atom_of_its_element": {"Ca 3d": 0.29, "Ir 5d": 0.55, "Sn 5s": 0.04, "Sn 5p": 0.53}}, "ground_state": {"method": "r²SCAN", "program": "our DFT code", "energy_above_hull_meV_per_atom": 1, "magnetic_order": "none"}, "notes_on_the_results": {"notes": ["Within 1.5 eV of the Fermi level the density of states, per eV and atom and averaged over about 0.1 eV, is highest (0.96) at the lower end of that range. Within 1.5 eV of the Fermi level it is lowest (0.31) at −0.95 eV."]}, "run_times": {"this_property": ["Our DFT code, r²SCAN single point with density of states, 2 runs (12 atoms, 200 k-points, 1,215-point k-mesh for the density of states): 31 to 38 s each on 16 vCPUs (AMD EPYC).", "Of these, the runs added for the analysis of the shells (methods run: r²SCAN) used 10 vCPU-minutes.", "Of these, the runs added for the analysis of the Fermi level (methods run: r²SCAN) used 8.3 vCPU-minutes.", "A calculation may also rest on runs that weren't added for it."]}}